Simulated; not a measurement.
{"formula": "Tl2Pb3USe6", "space_group": "C2/m", "property": "Bader charges", "method": {"name": "r²SCAN+rVV10, with Bader's analysis of the density", "program": "our DFT code", "known_error": "In our tests on over 100 crystals, our DFT code's and VASP's mean charges of an element differed by 0.01 e in the median, and by about 0.3 e at most, in perchlorates, where our DFT code's match a calculation with all the electrons."}, "notes": ["A Bader charge is not an oxidation state: in a salt it's usually smaller, and in an alloy it also counts how the atoms share the space.", "Our own script averages the atoms' charges, and gives any maximum of the density on a bond between two like atoms of a non-metal or metalloid to those atoms.", "The values leave out spin–orbit coupling.", "The remaining notes are on the crystal's structure and ground state.", "A partly filled 5f shell has several states in r²SCAN, and a calculation can end in one that is up to 0.1 eV per atom above the lowest, with another gap and another ranking of the magnetic orders.", "The ground state's moments on uranium are the spins alone, without the orbital moments that spin–orbit coupling brings. The real moments on uranium, and their order, may be quite different, or they may vanish.", "r²SCAN puts the filled 5f levels of uranium too high and the empty ones too low, so the real gap may be much wider than r²SCAN's.", "The ground state's band edges weren't searched for again with spin–orbit coupling, so its gap with that may be too wide. The ground state's two gaps alone don't show whether spin–orbit coupling has inverted the bands.", "With spin–orbit coupling a gap in r²SCAN+rVV10 is usually too narrow, unless the bands are inverted, so it needn't be nearer the real one than the gap without.", "r²SCAN+rVV10 can choose the wrong magnetic order, or give one to a crystal that really has none."], "caution": "The crystal's structure or ground state is in some doubt; see the notes after the results.", "values": {"mean_charges_e": {"Tl": 0.53, "Pb": 0.95, "U": 1.95, "Se": -0.98}, "mean_basin_volumes_Å3": {"Tl": 29.4, "Pb": 27.1, "U": 21.5, "Se": 32.7}}, "structure": {"cell": {"a": 7.718, "b": 13.309, "c": 7.421, "beta": 110.19}, "sites": [["Tl", "4g", 0, 0.1687, 0], ["Pb", "2c", 0, 0, 0.5], ["Pb", "4h", 0, 0.3404, 0.5], ["U", "2b", 0, 0.5, 0], ["Se", "4i", 0.2786, 0, 0.2555], ["Se", "8j", 0.2289, 0.3517, 0.2407]], "relaxed_in": "r²SCAN+rVV10", "starting_structure": "a calculated one from the Alexandria database"}, "ground_state": {"method": "r²SCAN+rVV10", "program": "our DFT code", "energy_above_hull_meV_per_atom": 18, "magnetic_order": "antiferromagnetic", "kind_of_order_is_decided_in_this_method": false}, "notes_on_the_results": {"notes": ["The remaining notes are on the crystal's structure and ground state.", "The magnetic order is undecided, since the lowest states are too close to rank with confidence.", "The gap depends on the order: in r²SCAN+rVV10 and on the same k-points, another state, with a net moment of 2.0 μB per formula unit, has a gap that is 0.20 eV narrower."]}, "run_times": {"this_property": ["Our DFT code, r²SCAN+rVV10 single point with Bader charges (24 atoms, 75 k-points, spin-polarised): 8.2 min on 16 vCPUs (Intel Xeon)."]}}